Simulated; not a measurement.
{"formula": "Tb5Si3B", "space_group": "P6_3/mcm", "property": "orbital make-up of the electronic states", "method": {"name": "r²SCAN, with Löwdin's projections of the states", "program": "our DFT code", "known_error": "In our tests on 61 crystals, our DFT code and VASP agreed within 0.05 eV on a centre and 1 point on a share nine times in ten, but another choice of orbitals often changes a share by 10 to 60% of itself, and typically moves a centre by 0.1 eV, or by 0.3 for an early metal's d and 0.7 for a metal's p."}, "notes": ["Our DFT code projects the states on free atoms' orbitals, made orthogonal by Löwdin's method, and our own script averages over energy, so counts and shares are approximate.", "A shell's centre is the mean energy of the middle 80% of its filled states, over all its element's atoms, and its marks are the means around their 10% and 90% points. Its count includes its share of the bonds, so a formally empty shell has one too.", "Energies are from the Fermi level, and states are counted down to −17 eV. A shell may have gaps between its marks, so its centre is a mean and needn't be a level. Weight in a distant band can pull a mark far out, and the centre too.", "Densities of states are of both spins, and are converged to about 5%, except beside narrow peaks and in dips. Those at the Fermi level are averaged over about 0.1 eV, so beside a steep edge they take in its tail.", "The rest of the states lies in shells that aren't named, such as most elements' outer s, or in no orbital, as between the atoms. Most metals' empty p shells aren't projected on, so their neighbours' counts and shares take in part of that weight.", "The d shell of Tb is wide enough to take in part of the neighbours' states, so its weight in the filled states and at the Fermi level can be too high.", "The remaining notes are on the crystal's structure and ground state.", "Tb is calculated as trivalent, with its 4f electrons held in the core, so their moment and levels are left out. Its PAW file is pslibrary's, regenerated with an added f projector that was set by agreement with VASP."], "structure": {"cell": {"a": 8.579, "c": 6.397}, "sites": [["Tb", "4d", "1/3", "2/3", 0], ["Tb", "6g", 0.2393, 0, 0.25], ["Si", "6g", 0.6005, 0, 0.25], ["B", "2b", 0, 0, 0]], "relaxed_in": "r²SCAN", "starting_structure": "a calculated one from the Materials Project"}, "values": {"filled_shells": {"Tb 5d": {"electrons_per_atom": 2.1, "centre_eV": -2.05, "lower_mark_eV": -6.4, "upper_mark_eV": -0.3}, "Si 3p": {"electrons_per_atom": 3.1, "centre_eV": -1.8, "lower_mark_eV": -3.3, "upper_mark_eV": -0.6}, "B 2p": {"electrons_per_atom": 2.2, "centre_eV": -1.24, "lower_mark_eV": -3.0, "upper_mark_eV": -0.2}}, "states_at_the_fermi_level_per_eV_per_atom": 0.76, "mean_states_per_eV_per_atom_in_ranges_from_the_fermi_level": {"−1.5 to 0 eV": 0.78, "−0.3 to 0 eV": 0.75, "0 to 0.3 eV": 0.65, "0 to 1.5 eV": 0.57}, "shares_at_the_fermi_level_percent": {"Tb 5d": 61, "Si 3p": 18, "B 2p": 16, "the rest": 4}, "states_at_the_fermi_level_per_eV_per_atom_of_its_element": {"Tb 5d": 0.84, "Si 3p": 0.41, "B 2p": 1.09}}, "ground_state": {"method": "r²SCAN", "program": "our DFT code", "energy_above_hull_meV_per_atom": 166, "magnetic_order_without_4f_moments": "none"}, "notes_on_the_results": {"notes": ["Within 1.5 eV of the Fermi level the density of states, per eV and atom and averaged over about 0.1 eV, is highest (1.26) at −1.05 eV. It stays above half of that from −2.18 to −0.83 eV, which reaches beyond those 1.5 eV. Within 1.5 eV of the Fermi level it is lowest (0.33) at the upper end of that range."]}, "run_times": {"this_property": ["Our DFT code, r²SCAN single point with density of states (18 atoms, 150 k-points, 891-point k-mesh for the density of states): 29 s on 16 vCPUs (AMD EPYC)."]}}